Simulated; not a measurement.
{"series": "Crystals in P6_3/mcm with 4+6 Hf and 6 X in the primitive cell: Hall coefficients", "what_changes": "the element X, and at times its site or the structure's type", "about": "These values are gathered from the members' own records, and the series may have further members that aren't given here. A pair of members is compared in the methods that have both. The methods disagree on it if two put it in opposite orders, each by more than any stated margin, and it's otherwise too close to tell if one is within that margin. Signs are counted likewise. A percentage is null where the mean size is within the margin. Agreement between methods doesn't show that they're right.", "quantities": [{"quantity": "the mean weak-field Hall coefficient at 295 K, for equal mean free paths, in 1e-10 m³/C", "methods_and_checks": ["Plane-wave PAW DFT, on perfect crystals at zero pressure, some of which may really be disordered, or stable only at another pressure or temperature. The main method is r²SCAN. Every method takes the main one's 0 K lattice. The transport is semiclassical, and the scattering isn't calculated: all states are assumed to have equal paths. The mean is a third of the Hall tensor's trace, and is negative for electrons. Our Hall coefficients missed their lab check, which was fixed beforehand for equal paths. In 15 nonmagnetic compounds at room temperature, two of them silicides and none an aluminide, the main method's differed from the measured ones by a median 59%, with one sign wrong, and 5 of 14 elements' signs were wrong too. For equal times the compounds' differed by 57%, with no sign wrong. With the phonons' own scattering they differed by 39%, with no sign wrong, in the 14 that gave a value. Most of the measurements are of films or were read off figures, and three doubtful ones were left out. Other studies of three of our worst misses, which we looked for only afterwards, differ from those used by up to tenfold and lie nearer to ours, so these figures may overstate our errors up to twofold."], "members": [{"member": "Hf5Si3 (P6_3/mcm)", "note": "In HSE06 the program warned of a possible lower state, with a gap or unpaired spins, though true metals can get that warning too. None was searched for. The mean Hall coefficient's sign depends on the scattering: r²SCAN's for equal paths is the opposite of that for equal times, and so may be wrong. In r²SCAN its bands' parts of the mean Hall coefficient for equal paths nearly cancel, so unequal scattering could change even its sign.", "r²SCAN": -1.4, "PBEsol": -1.38, "LAK": -1.43, "HSE06": -0.011, "r²SCAN with spin–orbit coupling": -1.32}, {"member": "Hf5Ge3 (P6_3/mcm)", "note": "In HSE06 the program warned of a possible lower state, with a gap or unpaired spins, though true metals can get that warning too. None was searched for. In r²SCAN its bands' parts of the mean Hall coefficient for equal paths nearly cancel, so unequal scattering could change even its sign. In PBEsol and LAK the Hall tensor's terms change sharply with energy, which our row of energies may not resolve, so at 295 K it may be 10% off or more.", "r²SCAN": 0.711, "PBEsol": -0.07, "LAK": -0.614, "HSE06": 3.21, "r²SCAN with spin–orbit coupling": 1.79}, {"member": "Hf5Sn3 (P6_3/mcm)", "note": "In HSE06 the program warned of a possible lower state, with a gap or unpaired spins, though true metals can get that warning too. None was searched for. In r²SCAN its bands' parts of the mean Hall coefficient for equal paths nearly cancel, so unequal scattering could change even its sign.", "r²SCAN": 1.14, "PBEsol": 0.028, "LAK": 0.011, "HSE06": 4.46, "r²SCAN with spin–orbit coupling": 2.36}, {"member": "Hf5Ir3 (P6_3/mcm)", "note": "In HSE06 the program warned of a possible lower state, with a gap or unpaired spins, though true metals can get that warning too. None was searched for. In r²SCAN its ρλ differs 2.1-fold between directions, so a polycrystal's Hall coefficient can lie far from this mean.", "r²SCAN": -5.38, "PBEsol": -1.81, "LAK": -7.98, "HSE06": -7.21, "r²SCAN with spin–orbit coupling": -5.59}], "agreement": {"margin": 0.05, "all methods": {"on_each_member's_sign": {"agree": 1, "disagree": 1, "too_close_to_tell": 2}, "on_each_pair's_order": {"agree": 6, "disagree": 0}}, "PBEsol against r²SCAN": {"on_each_member's_sign": {"agree": 2, "disagree": 1, "too_close_to_tell": 1}, "on_each_pair's_order": {"agree": 6, "disagree": 0}, "mean_difference": 0.424, "mean_absolute_difference_as_percent_of_the_mean_size": 63.5, "mean_absolute_difference_in_changes_between_members_as_percent_of_their_mean_size": 68.5}, "LAK against r²SCAN": {"on_each_member's_sign": {"agree": 2, "disagree": 1, "too_close_to_tell": 1}, "on_each_pair's_order": {"agree": 6, "disagree": 0}, "mean_difference": -1.27, "mean_absolute_difference_as_percent_of_the_mean_size": 58.9, "mean_absolute_difference_in_changes_between_members_as_percent_of_their_mean_size": 36.5}, "HSE06 against r²SCAN": {"on_each_member's_sign": {"agree": 3, "disagree": 0, "too_close_to_tell": 1}, "on_each_pair's_order": {"agree": 6, "disagree": 0}, "mean_difference": 1.34, "mean_absolute_difference_as_percent_of_the_mean_size": 104.7, "mean_absolute_difference_in_changes_between_members_as_percent_of_their_mean_size": 76.4}, "r²SCAN with spin–orbit coupling against r²SCAN": {"on_each_member's_sign": {"agree": 4, "disagree": 0}, "on_each_pair's_order": {"agree": 6, "disagree": 0}, "mean_difference": 0.542, "mean_absolute_difference_as_percent_of_the_mean_size": 30.0, "mean_absolute_difference_in_changes_between_members_as_percent_of_their_mean_size": 24.4}}}, {"quantity": "the mean weak-field Hall coefficient at 295 K, for equal relaxation times, in 1e-10 m³/C", "methods_and_checks": ["Plane-wave PAW DFT, on perfect crystals at zero pressure, some of which may really be disordered, or stable only at another pressure or temperature. The main method is r²SCAN. Every method takes the main one's 0 K lattice. The transport is semiclassical, and the scattering isn't calculated: all states are assumed to have equal times. The mean is a third of the Hall tensor's trace, and is negative for electrons. Our Hall coefficients missed their lab check, which was fixed beforehand for equal paths. In 15 nonmagnetic compounds at room temperature, two of them silicides and none an aluminide, the main method's differed from the measured ones by a median 59%, with one sign wrong, and 5 of 14 elements' signs were wrong too. For equal times the compounds' differed by 57%, with no sign wrong. With the phonons' own scattering they differed by 39%, with no sign wrong, in the 14 that gave a value. Most of the measurements are of films or were read off figures, and three doubtful ones were left out. Other studies of three of our worst misses, which we looked for only afterwards, differ from those used by up to tenfold and lie nearer to ours, so these figures may overstate our errors up to twofold."], "members": [{"member": "Hf5Si3 (P6_3/mcm)", "note": "In HSE06 the program warned of a possible lower state, with a gap or unpaired spins, though true metals can get that warning too. None was searched for. The mean Hall coefficient's sign depends on the scattering: r²SCAN's for equal paths is the opposite of that for equal times, and so may be wrong. In r²SCAN its bands' parts of the mean Hall coefficient for equal paths nearly cancel, so unequal scattering could change even its sign.", "r²SCAN": 1.61, "PBEsol": 1.67, "LAK": 1.53, "HSE06": 2.95, "r²SCAN with spin–orbit coupling": 1.89}, {"member": "Hf5Ge3 (P6_3/mcm)", "note": "In HSE06 the program warned of a possible lower state, with a gap or unpaired spins, though true metals can get that warning too. None was searched for. In r²SCAN its bands' parts of the mean Hall coefficient for equal paths nearly cancel, so unequal scattering could change even its sign. In PBEsol and LAK the Hall tensor's terms change sharply with energy, which our row of energies may not resolve, so at 295 K it may be 10% off or more.", "r²SCAN": 1.83, "PBEsol": 1.58, "LAK": 1.17, "HSE06": 3.28, "r²SCAN with spin–orbit coupling": 2.5}, {"member": "Hf5Sn3 (P6_3/mcm)", "note": "In HSE06 the program warned of a possible lower state, with a gap or unpaired spins, though true metals can get that warning too. None was searched for. In r²SCAN its bands' parts of the mean Hall coefficient for equal paths nearly cancel, so unequal scattering could change even its sign.", "r²SCAN": 3.75, "PBEsol": 3.08, "LAK": 3.53, "HSE06": 6.17, "r²SCAN with spin–orbit coupling": 4.83}, {"member": "Hf5Ir3 (P6_3/mcm)", "note": "In HSE06 the program warned of a possible lower state, with a gap or unpaired spins, though true metals can get that warning too. None was searched for. In r²SCAN its ρλ differs 2.1-fold between directions, so a polycrystal's Hall coefficient can lie far from this mean.", "r²SCAN": -8.14, "PBEsol": -3.58, "LAK": -10.5, "HSE06": -11.2, "r²SCAN with spin–orbit coupling": -10.9}], "agreement": {"margin": 0.05, "all methods": {"on_each_member's_sign": {"agree": 4, "disagree": 0}, "on_each_pair's_order": {"agree": 5, "disagree": 1}}, "PBEsol against r²SCAN": {"on_each_member's_sign": {"agree": 4, "disagree": 0}, "on_each_pair's_order": {"agree": 5, "disagree": 1}, "mean_difference": 0.925, "mean_absolute_difference_as_percent_of_the_mean_size": 36.1, "mean_absolute_difference_in_changes_between_members_as_percent_of_their_mean_size": 44.6}, "LAK against r²SCAN": {"on_each_member's_sign": {"agree": 4, "disagree": 0}, "on_each_pair's_order": {"agree": 5, "disagree": 1}, "mean_difference": -0.83, "mean_absolute_difference_as_percent_of_the_mean_size": 21.7, "mean_absolute_difference_in_changes_between_members_as_percent_of_their_mean_size": 20.3}, "HSE06 against r²SCAN": {"on_each_member's_sign": {"agree": 4, "disagree": 0}, "on_each_pair's_order": {"agree": 6, "disagree": 0}, "mean_difference": 0.538, "mean_absolute_difference_as_percent_of_the_mean_size": 53.9, "mean_absolute_difference_in_changes_between_members_as_percent_of_their_mean_size": 46.1}, "r²SCAN with spin–orbit coupling against r²SCAN": {"on_each_member's_sign": {"agree": 4, "disagree": 0}, "on_each_pair's_order": {"agree": 6, "disagree": 0}, "mean_difference": -0.182, "mean_absolute_difference_as_percent_of_the_mean_size": 31.2, "mean_absolute_difference_in_changes_between_members_as_percent_of_their_mean_size": 33.2}}}, {"quantity": "the transverse magnetoresistance at 295 K, in 10 T and for a path of 10 nm, in %", "methods_and_checks": ["Plane-wave PAW DFT, on perfect crystals at zero pressure, some of which may really be disordered, or stable only at another pressure or temperature. The main method is r²SCAN. Every method takes the main one's 0 K lattice. The transport is semiclassical, and the scattering isn't calculated: all states are assumed to have equal paths. It's a mean over three axes at right angles, and has no lab check."], "members": [{"member": "Hf5Si3 (P6_3/mcm)", "note": "In HSE06 the program warned of a possible lower state, with a gap or unpaired spins, though true metals can get that warning too. None was searched for.", "r²SCAN": 2.3, "PBEsol": 2.4, "LAK": 2.5, "HSE06": 2.1, "r²SCAN with spin–orbit coupling": 2.1}, {"member": "Hf5Ge3 (P6_3/mcm)", "note": "In HSE06 the program warned of a possible lower state, with a gap or unpaired spins, though true metals can get that warning too. None was searched for.", "r²SCAN": 2.2, "PBEsol": 2.3, "LAK": 2.2, "HSE06": 2.0, "r²SCAN with spin–orbit coupling": 1.9}, {"member": "Hf5Sn3 (P6_3/mcm)", "note": "In HSE06 the program warned of a possible lower state, with a gap or unpaired spins, though true metals can get that warning too. None was searched for.", "r²SCAN": 2.5, "PBEsol": 2.6, "LAK": 2.4, "HSE06": 2.1, "r²SCAN with spin–orbit coupling": 2.0}, {"member": "Hf5Ir3 (P6_3/mcm)", "note": "In HSE06 the program warned of a possible lower state, with a gap or unpaired spins, though true metals can get that warning too. None was searched for.", "r²SCAN": 5.2, "PBEsol": 5.6, "LAK": 5.0, "HSE06": 4.5, "r²SCAN with spin–orbit coupling": 4.4}], "agreement": {"margin": 0.01, "all methods": {"on_each_member's_sign": {"agree": 4, "disagree": 0}, "on_each_pair's_order": {"agree": 5, "disagree": 1}}, "PBEsol against r²SCAN": {"on_each_member's_sign": {"agree": 4, "disagree": 0}, "on_each_pair's_order": {"agree": 6, "disagree": 0}, "mean_difference": 0.175, "mean_absolute_difference_as_percent_of_the_mean_size": 5.7, "mean_absolute_difference_in_changes_between_members_as_percent_of_their_mean_size": 9.8}, "LAK against r²SCAN": {"on_each_member's_sign": {"agree": 4, "disagree": 0}, "on_each_pair's_order": {"agree": 5, "disagree": 1}, "mean_difference": -0.025, "mean_absolute_difference_as_percent_of_the_mean_size": 4.1, "mean_absolute_difference_in_changes_between_members_as_percent_of_their_mean_size": 14.1}, "HSE06 against r²SCAN": {"on_each_member's_sign": {"agree": 4, "disagree": 0}, "on_each_pair's_order": {"agree": 5, "disagree": 0, "too_close_to_tell": 1}, "mean_difference": -0.375, "mean_absolute_difference_as_percent_of_the_mean_size": 12.3, "mean_absolute_difference_in_changes_between_members_as_percent_of_their_mean_size": 18.5}, "r²SCAN with spin–orbit coupling against r²SCAN": {"on_each_member's_sign": {"agree": 4, "disagree": 0}, "on_each_pair's_order": {"agree": 5, "disagree": 1}, "mean_difference": -0.45, "mean_absolute_difference_as_percent_of_the_mean_size": 14.8, "mean_absolute_difference_in_changes_between_members_as_percent_of_their_mean_size": 21.7}}}]}